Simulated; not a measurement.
{"formula": "SrP7", "space_group": "P2_1/c", "property": "surface energy and band edges", "of": {"face": "(1 0 -1)", "termination": "Sr, with P at 0.43 Å beneath it as cut"}, "method": {"name": "r²SCAN on a slab, with HSE06 for the band edges that are marked so", "program": "dft", "known_error": "In our tests on ten faces, ionisation energies were on average 0.4 eV off in HSE06 and 0.8 in r²SCAN, and up to 1.1 and 1.7 too low (MgO), and seven faces' affinities 0.3 and 0.4 eV off on average, and up to 0.9 and 1.2; the surface energy is untested."}, "notes": ["The band edges given are the crystal's own.", "Broken P–P bonds may be left dangling, and a face that rebonds can have a far lower energy and other band edges.", "The surface stress is rough: in our test on one face of a metal, it went from 0.8 to 1.9 N/m with the mesh and the thickness.", "The cut breaks 11.8 Sr–P (3.14 to 3.28 Å) and 1.5 P–P (2.24 Å) bonds per nm², for the two new faces together.", "The slab is bare and stoichiometric. A learned potential (PET-OMat) chose its cut and starting positions, from which r²SCAN relaxed it, with its middle held. A reconstruction may have been missed.", "The remaining notes are on the crystal's structure and ground state.", "The gap in r²SCAN is typically 20 to 30% too narrow, by our tests."], "caution": "Some of these results are doubtful; see the notes after them.", "structure": {"cell": {"a": 10.847, "b": 5.758, "c": 13.675, "beta": 124.22}, "sites": [["Sr", "4e", 0.2475, 0.1066, 0.2868], ["P", "4e", 0.0003, 0.537, 0.9199], ["P", "4e", 0.0432, 0.2033, 0.8699], ["P", "4e", 0.2125, 0.0526, 0.0433], ["P", "4e", 0.2157, 0.7053, 0.975], ["P", "4e", 0.3708, 0.5936, 0.277], ["P", "4e", 0.4119, 0.5638, 0.1378], ["P", "4e", 0.4167, 0.2163, 0.0708]], "relaxed_in": "r²SCAN", "starting_structure": "a guess, made by putting other elements into another crystal's structure, and relaxing or resizing it with learned potentials", "slab": {"atoms": 64, "thickness_A": 20.9, "surface_cell": {"a": 5.76, "b": 11.74, "gamma": 90.0}}}, "values": {"surface_energy_J_per_m2": 0.67, "ionisation_energy_eV": 4.11, "electron_affinity_eV": 2.85, "ionisation_energy_hse06_eV": 4.39, "electron_affinity_hse06_eV": 2.69, "work_function_eV": 3.89, "gap_at_face_eV": 0.0, "tensile_surface_stress_averaged_over_directions_N_per_m": 0.5, "outer_atoms_move_out_from_slab_middle_A": {"Sr": -0.44}}, "ground_state": {"method": "r²SCAN", "program": "dft", "energy_above_hull_meV_per_atom": 0, "magnetic_order": "none"}, "notes_on_the_results": {"notes": ["The face has states of its own at the Fermi level. Moments or a larger reconstruction could open a gap and lower the energy.", "HSE06 was run on a mesh that is coarse for a slab with no gap, so its band edges are less sure."]}, "run_times": {"this_property": ["The learned potential PET-OMat, first guess at the structure, which DFT may not use (32 atoms): 12 s on 4 vCPUs (Intel Xeon).", "The learned potential PET-OMat, screening and relaxations of candidate slabs, 3 runs (at most 128 atoms): from 71 s (1 face) to 8.2 min (13 faces) on 16 vCPUs, summing to 11 min.", "r²SCAN relaxation in a fixed cell, 10 runs (cell with vacuum): from 13 s (64 atoms, 3 k-points, 6 steps) to 3.2 min (64 atoms, 28 k-points, 7 steps) on 16 vCPUs, summing to 8.6 min.", "r²SCAN single point, 15 runs: from 13 s (32 atoms, 45 k-points) to 1.8 min (96 atoms, 8 k-points, cell with vacuum) on 16 vCPUs, summing to 11 min.", "r²SCAN single point (32 atoms, 6 k-points, cell with vacuum): 49 s on 4 vCPUs (Intel Xeon).", "r²SCAN single point with band energies, 3 runs: from 6 s (32 atoms, 30 k-points, bands at 1 k-point) to 3.4 min (96 atoms, 8 k-points, bands at 18 k-points, cell with vacuum) on 16 vCPUs, summing to 4.3 min.", "r²SCAN single point with band energies (32 atoms, 12 k-points, bands at 1 k-point): 35 s on 4 vCPUs (Intel Xeon).", "HSE06 single point with band energies (32 atoms, 18 k-points, bands at 5 k-points): 51 s on 32 vCPUs (Intel Xeon).", "HSE06 single point, 4 runs (cell with vacuum): from 1.8 min (32 atoms, 8 k-points) to 2.4 min (64 atoms, 3 k-points) on 16 vCPUs (Intel Xeon), summing to 8.4 min.", "Together these used 12 vCPU-hours.", "These runs were for 4 cuts of its faces together."]}}